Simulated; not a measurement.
{"formula": "Pd3Au2Sn2", "space_group": "R-3m", "property": "band gap", "method": {"name": "HSE06, without phonons or spin–orbit coupling", "program": "dft", "known_error": "In our tests HSE06 closed several narrow gaps, of up to 0.3 eV, and an optical one of 0.75 eV. A zero can also be false where the real crystal has a lower symmetry."}, "structure": {"cell": {"a": 4.53, "c": 21.079}, "sites": [["Pd", "3a", 0, 0, 0], ["Pd", "6c", 0, 0, 0.2699], ["Au", "6c", 0, 0, 0.1356], ["Sn", "6c", 0, 0, 0.4021]], "relaxed_in": "r²SCAN", "starting_structure": "a calculated one from the Alexandria database"}, "values": {"band_gap_eV": 0.0, "band_gap_with_spin_orbit_eV": null}, "ground_state": {"method": "r²SCAN", "program": "dft", "energy_above_hull_meV_per_atom": 65, "band_gap_eV": 0.0, "band_gap_with_spin_orbit_eV": 0.0, "magnetic_order": "none"}, "notes_on_the_results": {"notes": ["HSE06 with spin–orbit coupling wasn't run, since so plain a metal would have no gap with it either.", "The remaining notes are on the crystal's structure and ground state.", "The crystal's relaxation began in space group C2/m with 7 atoms in the primitive cell, and ended within 0.03 Å of the higher symmetry of space group R-3m."]}, "run_times": {"this_property": ["HSE06 single point with band energies (7 atoms, 108 k-points, bands at 9 k-points): 24 s on 16 vCPUs (AMD EPYC)."]}}